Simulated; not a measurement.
{"formula": "RbCuHfSe2S", "space_group": "Cmcm", "property": "lattice thermal conductivity", "of": {"temperature_K": 600}, "method": {"name": "the phonons' Boltzmann equation with three-phonon, four-phonon and isotope scattering, and wave-like tunnelling between branches, on forces from r²SCAN", "program": "The DFT code, phono3py 4.13 and FourPhonon 1.3, with our own scripts for the force constants", "known_error": "In our tests near 300 K, some in PBEsol, crystals that were too anharmonic for this method or had imaginary modes came out at 0.3 to 4 times the measured value."}, "notes": ["The crystal is taken as perfectly ordered, and any mixing of its elements on one kind of site, as in a solid solution, would usually lower the conductivity, and greatly if their masses differ widely.", "Wavevectors q are in the reciprocal axes of the conventional cell. After ≡ comes the shortest equivalent one.", "The values leave out spin–orbit coupling.", "The remaining notes are on the crystal's structure and ground state.", "r²SCAN puts Cu's and Ag's filled d levels too high, so such a compound's gap is typically 0.6 to 1.1 eV too narrow, and can close."], "caution": "Some of these results are doubtful; see the notes after them.", "structure": {"cell": {"a": 3.844, "b": 15.109, "c": 9.923}, "sites": [["Rb", "4c", 0, 0.2626, 0.25], ["Cu", "4c", 0, 0.5333, 0.25], ["Hf", "4a", 0, 0, 0], ["Se", "8f", 0, 0.3791, 0.5478], ["S", "4c", 0, 0.9472, 0.25]], "relaxed_in": "r²SCAN", "starting_structure": "a calculated one from the Open Quantum Materials Database"}, "values": {"conductivity_W_per_m_K": null}, "ground_state": {"method": "r²SCAN", "program": "dft", "energy_above_hull_meV_per_atom": 0, "magnetic_order": "none"}, "notes_on_the_results": {"notes": ["The conductivity isn't settled, since at 600 K the calculated widths of its phonons are on average 9.1% of their frequencies, and we trust this perturbation theory only up to 8%. The fitted force constants give no imaginary phonon.", "The solution itself came to 1.05 W/(m K), as a mean over directions. That and the figures below may be far off, and count as no values. In our tests, crystals that were too anharmonic mostly came out at 0.4 to 0.9 times their measured conductivities, but CuI at 4 times. The force constants were fitted to the forces in 118 randomly displaced supercells, with Born charges found by perturbation theory with r²SCAN.", "By direction, the solution came to 1.44 W/(m K) along a, 0.33 along b and 1.39 along c.", "The heat capacity is 1.70 MJ/(m³ K). In displacements as large as classical thermal motion's, the cubic forces are 30% of the harmonic ones. The strongest bonds set that figure, which says little of a loosely held atom. Over all the modes, most of which carry little heat, the phonons' widths are on average 9.1% of their frequencies. Four-phonon collisions make 22% of the scattering of those that carry the heat.", "Half of the heat is carried by phonons below 46 cm⁻¹, and nine tenths below 120, in a spectrum that reaches 317. Half is carried by free paths of over 6.8 nm, in modes that hold 2.4% of the heat capacity. Half is carried by phonons that are faster than 2.0 km/s, and half by those that live longer than 3.6 ps. These medians follow whichever modes still carry the heat, so more scattering can raise them. Those figures are of the mean over directions. In the worst one, half of the heat is carried by modes that hold 0.25% of the heat capacity, and the carriers' velocities have a median component that way of 1.2 km/s, and their lifetimes a median of 5.6 ps. In the best, those are 1.4%, 1.8 km/s and 3.7 ps.", "By frequency, in steps of 20 cm⁻¹ from zero, the shares of the heat are 9, 33, 27, 12, 5, 5, 3 and 2%, with 4% above 160. By branch, counted from the lowest at each wavevector, the first 6 carry 15, 23, 21, 7, 5 and 1%, and the other 30 together 28%.", "These are the 8 modes with the largest shares of the heat on this mesh of 630 wavevectors, each with its number of equivalent wavevectors, its frequency, speed and lifetime, and their joint share: branch 3 at q = (1/15, 0, 0), ×2, 24 cm⁻¹, 4.1 km/s, 31 ps, 5.0%; branch 3 at q = (1/15, 0, 1/7), ×4, 30 cm⁻¹, 3.9 km/s, 9.8 ps, 2.4%; branch 3 at q = (1/15, 1/3, 1/7), ×8, 34 cm⁻¹, 3.4 km/s, 5.5 ps, 2.1%; branch 2 at q = (0, 0, 1/7), ×2, 11 cm⁻¹, 2.2 km/s, 59 ps, 2.1%; branch 3 at q = (1/15, 1/3, 0), ×4, 29 cm⁻¹, 3.4 km/s, 5.9 ps, 1.3%; branch 2 at q = (1/15, 0, 0), ×2, 13 cm⁻¹, 2.1 km/s, 29 ps, 1.3%; branch 2 at q = (1/15, 1/3, 2/7), ×8, 32 cm⁻¹, 2.6 km/s, 6.0 ps, 1.1%; branch 2 at q = (1/15, 1/3, 1/7), ×8, 25 cm⁻¹, 2.6 km/s, 4.8 ps, 1.1%. The modes nearest Γ also stand for the longer waves that the mesh misses, so their shares, and those of the lowest frequencies, depend on the mesh. The four-phonon rates are sampled at random, so the lifetime and share of a mode that is scattered mostly that way can be far off.", "It would be 32% higher without four-phonon scattering, the same with one isotope of each element, and 3% lower by relaxation times, which treat every collision as resisting the flow. Tunnelling between modes gives 20% of it, or 0.21 W/(m K), which is left out of the shares of the heat above. Our own correction for the longest sound waves, which phono3py's mesh samples poorly, gives 7% of the conductivity. In grains of 100 nm, whose walls scatter every phonon, it is 0.95 W/(m K), or 90% as much. That includes 0.21 W/(m K) of tunnelling, which was calculated again with the walls' scattering added to the modes' widths. Of the heat in those grains, tunnelling aside, half is carried below 49 cm⁻¹ and nine tenths below 126, and the lowest three branches carry 55%. With tunnelling, the conductivity within such a grain is 1.27 W/(m K) along a, 0.31 along b and 1.28 along c. Tunnelling isn't calculated again for the mean values without four-phonon scattering and with one isotope of each element, but is held at 0.21 W/(m K).", "By the fitted force constants, the lowest optical mode at Γ is 34 cm⁻¹, moving the atoms mostly along c, with 66% of its kinetic energy on Hf, 14% on Se and 11% on Rb; and the lowest mode of the waves that double the cell, at the zone-boundary point q = (1, 0, 0) ≡ (0, 1, 0), is 25 cm⁻¹, moving the atoms mostly along a, with 52% of its kinetic energy on Hf and 33% on Se. Under 40 cm⁻¹ the fit can be off by tens of cm⁻¹, and can hide a weak instability. A mode can be low because its atoms are heavy, so these shares needn't show which atom is held most loosely.", "At 600 K its phonons are strongly damped. Heat then also shifts their frequencies, which is left out, and can change the value by a third or more.", "A separate calculation of its harmonic spectrum, by frozen waves, found no imaginary mode at its own wavevectors."]}, "run_times": {"this_property": ["Drawing of randomly displaced supercells: 1 s on 4 vCPUs (Intel Xeon).", "r²SCAN single point, 106 runs: from 9 s (60 atoms, 5 k-points) to 77 s (60 atoms, 6 k-points) on 16 vCPUs, summing to 55 min.", "r²SCAN single point, 16 runs (36 atoms, 2×2×2 k-mesh): 52 to 69 s each on 4 vCPUs (Intel Xeon), summing to 16 min.", "r²SCAN DFPT permittivity and Born charges with their ground state (12 atoms, 144 k-points, 972-point k-mesh for the density and further k-points of its own for the field's response): 9.2 min on 16 vCPUs (Intel Xeon).", "phono3py and FourPhonon, phonon Boltzmann transport with three-phonon scattering and randomly sampled four-phonon processes, after a fit of force constants to given forces (12 atoms, 630 three-phonon q-points): 4.2 min on 16 vCPUs (AMD EPYC).", "Together these used 19 vCPU-hours."]}}